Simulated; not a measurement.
{"formula": "C7H10O5", "space_group": "P2_1", "property": "refractive index and optical absorption", "method": {"name": "r²SCAN+rVV10 by independent particles, moved to HSE06's gap, without excitons, local fields, phonons or spin–orbit coupling", "program": "dft", "known_error": "In our tests on three crystals of molecules or rare-gas atoms the refractive index was 6 to 9% too high, partly because their relaxed cells are denser than the measured ones."}, "notes": ["The onsets rest on HSE06's gap, which is too narrow in such crystals, and leave out excitons, which lower a real edge and so take back much of that error, or reverse it. In our two tests, that gap lay 0.3 and 0.4 eV above the measured edge of absorption.", "Coordinates of k are in the reciprocal axes of the conventional cell.", "The remaining notes are on the crystal's structure and ground state.", "In a crystal of molecules, the gap in r²SCAN+rVV10 was typically 35 to 45% narrower than by G₀W₀ in our tests."], "caution": "Some of these results are doubtful; see the notes after them.", "structure": {"cell": {"a": 5.051, "b": 13.846, "c": 5.662, "beta": 117.93}, "sites": [["C", "2a", 0.0041, 0, 0.4096], ["C", "2a", 0.008, 0.8319, 0.3956], ["C", "2a", 0.034, 0.4728, 0.8655], ["C", "2a", 0.1671, 0.371, 0.8915], ["C", "2a", 0.1568, 0.7603, 0.0909], ["C", "2a", 0.2224, 0.0806, 0.5414], ["C", "2a", 0.2557, 0.7722, 0.3844], ["H", "2a", 0.1289, 0.2883, 0.5431], ["H", "2a", 0.1501, 0.1436, 0.4084], ["H", "2a", 0.1839, 0.522, 0.0218], ["H", "2a", 0.2153, 0.5183, 0.6053], ["H", "2a", 0.2422, 1.0073, 0.9969], ["H", "2a", 0.2908, 0.7017, 0.4799], ["H", "2a", 0.4094, 0.3725, 0.9731], ["H", "2a", 0.4034, 0.1456, 0.8858], ["H", "2a", 0.4437, 0.0579, 0.5722], ["H", "2a", 0.4669, 0.8119, 0.4773], ["O", "2a", 0.0968, 0.3089, 0.0573], ["O", "2a", 0.1175, 0.9137, 0.5669], ["O", "2a", 0.2301, 0.103, 0.7909], ["O", "2a", 0.2487, 0.967, 0.1421], ["O", "2a", 0.2733, 0.7134, -0.0173]], "relaxed_in": "r²SCAN+rVV10", "starting_structure": "a measured one from the Crystallography Open Database"}, "values": {"refractive_index_at_long_wavelengths": 1.6, "electronic_permittivity": 2.56, "refractive_index_at_589_nm": 1.61, "refractive_index_at_589_nm_by_polarisation": {"at 47° from c": 1.59, "along b": 1.62, "at 19° from a": 1.62}, "birefringence_at_long_wavelengths": 0.028, "birefringence_at_589_nm": 0.03, "abbe_number": 70, "onset_of_direct_absorption_at_1_per_μm_eV": 5.97, "onset_above_band_gap_eV": 0.01, "onset_of_direct_absorption_at_10_per_μm_eV": 6.87, "direct_absorption_at_589_nm_per_μm": 0, "efficiency_of_an_ideal_solar_cell_0.5_μm_thick_by_direct_absorption_percent": 0.0}, "ground_state": {"method": "r²SCAN+rVV10", "program": "dft", "energy_above_hull_meV_per_atom": 227, "magnetic_order": "none"}, "notes_on_the_results": {"notes": ["Every transition is moved up by 1.33 eV, which makes the least direct gap 5.97 eV, as in HSE06. That is also its band gap, to within 0.02 eV.", "The transition across r²SCAN+rVV10's least direct gap, at the zone-boundary point k = (0.5, 0, −0.5), is weak: its Kane energy 2|p|²/m is 0.12 eV, as a mean over polarisations. Several states lie at each end, and the Kane energy is summed over those at one end. No transition at that point up to 3.0 eV higher has a mean Kane energy of 1 eV.", "Some polarisation reaches 1 per μm at 5.97 eV, but from 6.59 to 6.81 eV none does, and only at 6.85 eV do they all. The first polarisation lies at 9° from a and the last at 47° from c, 80° apart. In between, the strongest absorption falls back to 0.00 per μm, at 6.72 eV.", "Up to 13 eV, the mean ε₂, smoothed by 0.1 eV, has peaks of 0.22 at 6.2 eV, 0.54 at 6.9 eV, 1.4 at 8.1 eV and 1.2 at 9.3 eV.", "A weaker band lies below the main absorption, and the onset at 1 per μm may be either's.", "The remaining notes are on the crystal's structure and ground state.", "Its volume ends 8% smaller than in the measured structure from which it began. The calculation leaves out thermal and zero-point expansion."]}, "run_times": {"this_property": ["HSE06 single point with band energies (44 atoms, 20 k-points, bands at 7 k-points): 42 s on 16 vCPUs (Intel Xeon).", "r²SCAN+rVV10 single point with independent-particle optics (44 atoms, 60 k-points, 30-point k-mesh for the optics, 162 bands, k·p interpolation between the k-points): 60 s on 16 vCPUs (Intel Xeon).", "r²SCAN+rVV10 single point with independent-particle optics (44 atoms, 60 k-points, 1 k-point for the optics, 67 empty bands): 35 s on 16 vCPUs (Intel Xeon).", "Together these used 37 vCPU-minutes."]}}